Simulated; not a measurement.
{"series": "The resistance of grain boundaries in Al3Sc (L12): symmetric tilt about [-111]", "what_changes": "the tilt angle, which is 0° on (110). A member keeps its usual name, which may be another description of the same boundary.", "about": "These values are gathered from the members' own records, and the series may have further members that aren't given here. A pair of members is compared in the methods that have both. The methods disagree on it if two put it in opposite orders, each by more than any stated margin, and it's otherwise too close to tell if one is within that margin. Signs are counted likewise. A percentage is null where the mean size is within the margin. Agreement between methods doesn't show that they're right.", "quantities": [{"quantity": "the specific resistance at 300 K, in fΩ m²", "methods_and_checks": ["Landauer transmission from plane-wave DFT, in r²SCAN, PBEsol and LAK (the meta-GGA of Lebeda, Aschebrock and Kümmel), across one flat, ordered boundary that r²SCAN relaxed from potentials' proposals. The resistance leaves out the perfect crystals' ballistic one. We found no usable measurement of the resistance of a boundary or fault in such a compound. On elemental metals' clean boundaries this method missed its lab check, as in earlier studies, since real polycrystals resisted up to several times as much."], "members": [{"member": "Σ13 (431)[-111] symmetric tilt boundary, at 27.8°", "r²SCAN": 1.79, "PBEsol": 1.74, "LAK": 1.81}, {"member": "Σ7 (321)[-111] symmetric tilt boundary, at 38.2°", "r²SCAN": 1.87, "PBEsol": 1.83, "LAK": 1.9}, {"member": "Σ19 (532)[-111] symmetric tilt boundary, at 46.8°", "r²SCAN": 2.43, "PBEsol": 2.32, "LAK": 2.5}, {"member": "Σ3 (112)[1-10] symmetric tilt boundary, at 60°", "note": "In the transmission's longer slab r²SCAN leaves a force of 0.10 eV/Å on a relaxed atom.", "r²SCAN": 1.78, "PBEsol": 1.73, "LAK": 1.77}], "agreement": {"margin": 0.02, "all methods": {"on_each_member's_sign": {"agree": 4, "disagree": 0}, "on_each_pair's_order": {"agree": 5, "disagree": 0, "too_close_to_tell": 1}}, "PBEsol against r²SCAN": {"on_each_member's_sign": {"agree": 4, "disagree": 0}, "on_each_pair's_order": {"agree": 5, "disagree": 0, "too_close_to_tell": 1}, "mean_difference": -0.0625, "mean_absolute_difference_as_percent_of_the_mean_size": 3.2, "mean_absolute_difference_in_changes_between_members_as_percent_of_their_mean_size": 10.3}, "LAK against r²SCAN": {"on_each_member's_sign": {"agree": 4, "disagree": 0}, "on_each_pair's_order": {"agree": 5, "disagree": 0, "too_close_to_tell": 1}, "mean_difference": 0.0275, "mean_absolute_difference_as_percent_of_the_mean_size": 1.7, "mean_absolute_difference_in_changes_between_members_as_percent_of_their_mean_size": 12.3}}}]}